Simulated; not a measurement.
{"formula": "AgCN", "space_group": "R3m", "property": "effective masses", "method": {"name": "r²SCAN+rVV10 without spin–orbit coupling or phonons, as the bare bands' conductivity masses, averaged over each edge's carriers at 300 K", "program": "The DFT code and BoltzTraP2 26.3.1", "known_error": "In our tests against HSE06 with spin–orbit coupling, r²SCAN's mean masses were 8% off for the electrons of 12 semiconductors and 13% off for the holes of nine, which were mostly too light."}, "notes": ["A carrier's mass is the harmonic mean over directions.", "The distance to the next band is the least at one k-point, among the states within 0.1 eV of the edge.", "Coordinates of k are in the reciprocal axes of the conventional cell.", "The remaining notes are on the crystal's structure and ground state.", "The gap in r²SCAN+rVV10 is typically 20 to 30% too narrow, by our tests."], "values": {"electron_mass_mₑ": 0.64, "electron_masses_by_direction_mₑ": {"in the ab plane": 1.0, "along c": 0.37}, "electron_density_of_states_mass_mₑ": 1.1, "effective_density_of_conduction_states_at_300_K_per_cm3": 3.1e+19, "conduction_bottom_at": "zone-boundary point k = (0, 1, 0.5)", "distance_to_the_next_conduction_band_eV": 0.0, "hole_mass_mₑ": 1.5, "hole_masses_by_direction_mₑ": {"in the ab plane": 1.8, "along c": 1.0}, "hole_density_of_states_mass_mₑ": 2.3, "effective_density_of_valence_states_at_300_K_per_cm3": 8.7e+19, "valence_top_at": "near k = (0, 1, 0.09)", "distance_to_the_next_valence_band_eV": 2.0}, "structure": {"cell": {"a": 5.757, "c": 5.248}, "sites": [["Ag", "3a", 0, 0, 0], ["C", "3a", 0, 0, 0.3851], ["N", "3a", 0, 0, 0.6063]], "relaxed_in": "r²SCAN+rVV10", "starting_structure": "a calculated one from the Materials Project"}, "ground_state": {"method": "r²SCAN+rVV10", "program": "dft", "energy_above_hull_meV_per_atom": 507, "magnetic_order": "none"}, "notes_on_the_results": {"notes": ["Two bands meet at the conduction bottom."]}, "run_times": {"this_property": ["r²SCAN+rVV10 single point with band energies, 5 runs (3 atoms, 6×6×6 k-mesh): from 6 s (bands at 320 k-points) to 8 s (bands at 288 k-points) on 4 vCPUs (AMD EPYC), summing to 35 s.", "BoltzTraP2, band interpolation and Boltzmann transport (3 atoms, 3 bands, 559 irreducible k-points): 13 s on 4 vCPUs (Intel Xeon).", "Together these used 3.2 vCPU-minutes."]}}